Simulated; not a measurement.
{"formula": "VMo3Se8", "space_group": "P-6m2", "property": "electronic permittivity and Born charges", "method": {"name": "HSE06 perturbation theory, with the ions held, on the structure from r²SCAN+rVV10, in its magnetic order", "program": "dft", "known_error": "In our tests of HSE06 on 15 magnetic insulators, beside four in which it gave no value or didn't finish, the electronic permittivity was typically 6% from the measured one, and no crystal's mean error was much over 10%, except in two compounds of Eu, whose values were 20 and 51% too high, but no tested crystal was made of layers or chains."}, "notes": ["HSE06, or a U, can also open a gap in a crystal that is really a metal, and an insulator's response then doesn't apply to it.", "The indices and the reflectance, at normal incidence, hold well below the gap and above the vibrations, and the polarisability is by Clausius and Mossotti's relation. A single permittivity is a mean over directions, and the single index and the reflectance follow from the mean electronic permittivity. The principal indices are listed lowest first, and the birefringence is their spread.", "Tensors have x along a and y in the plane of a and b, and a Born tensor is that of the atom at its site's listed position, with a row for each direction of the field. An element's sites are numbered in the structure's order.", "The structure's stability wasn't tested in HSE06.", "The remaining notes are on the crystal's structure and ground state.", "r²SCAN+rVV10 can give a metal moments that are too large, or that the real one lacks, and can choose the wrong order."], "caution": "Some of these results are doubtful; see the notes after them.", "structure": {"cell": {"a": 3.315, "c": 26.051}, "sites": [["V", "1a", 0, 0, 0], ["Mo", "1d", "1/3", "2/3", 0.5], ["Mo", "2g", 0, 0, 0.2496], ["Se", "2g", 0, 0, 0.4365], ["Se", "2h", "1/3", "2/3", 0.0609], ["Se", "2i", "2/3", "1/3", 0.1862], ["Se", "2i", "2/3", "1/3", 0.3131]], "relaxed_in": "r²SCAN+rVV10", "starting_structure": "a calculated one, made by putting other elements into a structure from the Materials Project or the Crystallography Open Database and relaxing it with the learned potential PET-OMat"}, "values": {"electronic_permittivity": 13.7, "refractive_index": 3.7, "principal_refractive_indices": [2.586, 4.152, 4.152], "birefringence": 1.566, "reflectance_below_the_gap": 0.33, "electronic_polarisability_Å3_per_formula_unit": 47.9, "electronic_permittivity_tensor": [[17.2, 0, 0], [0, 17.2, 0], [0, 0, 6.69]], "born_charges_e": [{"site": "V", "mean": -0.14, "tensor": [[-0.29, 0, 0], [0, -0.29, 0], [0, 0, 0.16]]}, {"site": "Mo1", "mean": -1.42, "tensor": [[-1.74, 0, 0], [0, -1.74, 0], [0, 0, -0.76]]}, {"site": "Mo2", "mean": -1.47, "tensor": [[-1.78, 0, 0], [0, -1.78, 0], [0, 0, -0.83]]}, {"site": "Se1", "mean": 0.73, "tensor": [[0.89, 0, 0], [0, 0.89, 0], [0, 0, 0.42]]}, {"site": "Se2", "mean": 0.08, "tensor": [[0.15, 0, 0], [0, 0.15, 0], [0, 0, -0.06]]}, {"site": "Se3", "mean": 0.72, "tensor": [[0.89, 0, 0], [0, 0.89, 0], [0, 0, 0.38]]}, {"site": "Se4", "mean": 0.71, "tensor": [[0.87, 0, 0], [0, 0.87, 0], [0, 0, 0.39]]}]}, "ground_state": {"method": "r²SCAN+rVV10", "program": "dft", "energy_above_hull_meV_per_atom": 3, "magnetic_order": "ferromagnetic", "kind_of_order_is_decided_in_this_method": false}, "notes_on_the_results": {"notes": ["Those differ slightly, which adds to the error of any difference between the runs, and can by itself fail a check.", "The field's first k-mesh was too coarse, so HSE06's response is from a finer one.", "The crystal has no gap in r²SCAN+rVV10, and a separate run found one of 0.18 eV in HSE06.", "Where the gap without exact exchange is narrow or closed, as it is here, HSE06's electronic permittivity can be far off.", "The remaining notes are on the crystal's structure and ground state.", "The magnetic order is undecided, since the lowest states are too close to rank with confidence.", "The V ions lie on a symmetry axis and, by a rough count from the net moment, may have their d level partly filled, and no run started from a Jahn–Teller distortion that alternates from ion to ion. So r²SCAN+rVV10 could have missed a gap that needs such a distortion, or an order of the orbitals or charges.", "The ground state's bands, in r²SCAN+rVV10, touch or overlap only slightly, and that functional can close a real gap."]}, "run_times": {"this_property": ["HSE06 single point (12 atoms, 49 k-points, spin-polarised): 44 s on 16 vCPUs (AMD EPYC).", "HSE06 DFPT permittivity and Born charges with their ground state (12 atoms, 49 k-points, spin-polarised): 34 min on 32 vCPUs (Intel Xeon).", "PBEsol+U single point, 10 runs (12 atoms, spin-polarised): from 14 s (36 k-points, light settings) to 95 s (450 k-points) on 4 vCPUs (Intel Xeon), summing to 6.0 min.", "PBEsol+U search for the lowest filling of the orbitals, 2 runs (12 atoms, 25 k-points, spin-polarised, light settings): 61 s to 2.8 min each on 4 vCPUs (Intel Xeon).", "PBEsol+U single point with band energies, 2 runs (12 atoms, 450 k-points, spin-polarised): 68 s (bands at 108 k-points) and 70 s (bands at 305 k-points) on 16 vCPUs.", "PBEsol+U single point with band energies, 4 runs (12 atoms, 450 k-points, spin-polarised): from 64 s (bands at 7 k-points) to 2.3 min (bands at 16 k-points) on 4 vCPUs (Intel Xeon), summing to 7.3 min.", "HSE06 DFPT permittivity and Born charges with their ground state (12 atoms, 242 k-points, further k-points of its own for the field's response, spin-polarised): 33 min on 32 vCPUs (AMD EPYC).", "Together these used 38 vCPU-hours."]}}